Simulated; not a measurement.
{"formula": "Ba2RhF8", "space_group": "C2/m", "property": "band gap", "method": {"name": "HSE06, without phonons or spin–orbit coupling", "program": "dft", "known_error": "In our one test on a magnet of a 4d or 5d metal HSE06's gap was about 2 eV wider than the measured one, and in 44 magnetic insulators of 3d metals it missed by 0.7 eV on average."}, "notes": ["Whether the gap is direct is judged in the zone of the magnetic cell, which is twice as large as the crystal's primitive cell and folds its bands.", "An atomic sphere holds only a third to three quarters of a 4d or 5d ion's spin.", "The remaining notes are on the crystal's structure and ground state.", "r²SCAN can choose the wrong magnetic order, or give one to a crystal that really has none."], "caution": "The crystal's structure or ground state is in some doubt; see the notes after the results.", "structure": {"cell": {"a": 10.653, "b": 7.985, "c": 4.927, "beta": 109.97}, "sites": [["Ba", "4i", 0.3349, 0, 0.639], ["Rh", "2a", 0, 0, 0], ["F", "4i", 0.1084, 0, 0.7682], ["F", "4i", 0.4103, 0, 0.1931], ["F", "8j", 0.1172, 0.1687, 0.2414]], "relaxed_in": "r²SCAN", "starting_structure": "a calculated one from the Alexandria database"}, "values": {"band_gap_eV": 2.35, "gap_type": "indirect, but nearly direct", "least_direct_gap_eV": 2.36, "sizes_of_the_largest_moments_within_atomic_spheres_μB": {"Rh": 0.6}}, "ground_state": {"method": "r²SCAN", "program": "dft", "energy_above_hull_meV_per_atom": 52, "band_gap_eV": 0.47, "magnetic_order": "antiferromagnetic"}, "notes_on_the_results": {"notes": ["The remaining notes are on the crystal's structure and ground state.", "The ground state leaves out spin–orbit coupling, which is strong on Rh, and can change or remove the moments, and with them the order and any gap."]}, "run_times": {"this_property": ["HSE06 single point with band energies (22 atoms, 30 k-points, bands at 5 k-points, spin-polarised): 87 s on 16 vCPUs (AMD EPYC)."]}}